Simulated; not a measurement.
{"material": "amorphous SiO₂/largely crystalline HfO₂ with an oxide layer of 50% Gd and 50% Y", "family": "dipole layers between amorphous silica and largely crystalline hafnia", "design": {"dopant": "Y", "codopant": "Gd", "share": 50}, "added_cations_1e14_per_cm2": {"Gd": 3.63, "Y": 3.63}, "method": "Learned potentials made this structure. NEP89 quenched the two films, and PET-MAD relaxed them, and then, with every mass set to 25 u, melted the middle of the stack at 5000 K, held it at 3200 K for 4.5 ps, cooled it to 1400 K in 9 ps and then to 100 K, and relaxed it. r²SCAN in VASP at 420 eV (PAW, Γ point, dipole correction) then relaxed it for up to 12 steps, towards 0.12 eV/Å. Atoms tagged 0 stayed where the potentials put them, and those tagged 2 moved as one body. A threshold shift is the vacuum step of a blank, which is the same stack with a layer of HfO₂, less this stack's. The learned potential is poor for open 4f shells, so it melted Y in place of Gd, and only the DFT relaxation tells the two apart. There Gd is trivalent, with its 4f electrons held in the core, so their levels are left out of the gap. Our DFT code has no PAW file of Eu, Gd or Yb with 4f in the core, so VASP calculated these cells. The undoped ones are our DFT code's.", "check_against_measurements": "This method missed its check: for six elements, differences between mean shifts were 0.32 V off, where 0.25 was allowed and predicting no change gives 0.44. That supports a large change's direction, and not its size. The other quantities are unchecked. Measured with Gd alone, in other stacks: about −0.35 V from a cap of unknown dose, though +0.11 V without the gate's silicon overlayer (Caraveo-Frescas et al., Applied Physics Letters, 2012). Measured with Y alone, in other stacks: −0.14 V for 0.1 nm of its oxide, and −0.22 V for 0.7 nm (Zheng et al., IEEE Transactions on Electron Devices, 2022).", "limits": "There is no silicon channel, gate metal or fixed charge, and the layer was put at the interface by hand. The potentials have no explicit long-range electrostatics. PET-MAD's energies favour large dipoles more than r²SCAN's do, so it probably exaggerates differences between layers. The slab's free faces can set its gap. The melt's height is fixed by an assumed volume for each oxide, which the added thickness mostly repeats.", "note": "This is one small glass. Its step scatters from glass to glass by 0.6 to 1.2 V, depending on the layer, so only the mean of many is a prediction. A state's shares are of its weight inside VASP's PAW spheres, and another division would give other shares.", "zero_of_the_shifts": "The blank only adds HfO₂ to HfO₂, which should shift nothing, yet its vacuum step lies 0.26 ± 0.05 V from that of the stack with no layer, for an unknown cause. So the zero of these shifts is unsure by about that much, and those from the blank were mostly more negative than the measured ones.", "threshold_shift_of_all_cells_V": {"mean": -0.5, "standard_error": 0.072, "cells": 128, "mean_from_the_stack_with_no_layer": -0.236}, "r2SCAN": {"vacuum_step_hafnia_less_silica_eV": -1.29, "slab_gap_eV": 4.333, "highest_filled_state_shares": {"Si": 0.0, "O": 0.95, "Hf": 0.0, "Y": 0.03, "Gd": 0.02}, "lowest_empty_state_shares": {"Si": 0.0, "O": 0.15, "Hf": 0.83, "Y": 0.01, "Gd": 0.01}, "threshold_shift_V": -0.542, "largest_force_left_eV_per_angstrom": 0.136, "dopants": {"Gd": {"effective_coordination_number": 5.37, "oxygen_bond_angstrom": 2.281, "share_of_its_oxygens_on_Si": 0.5, "share_of_its_oxygens_on_Hf": 0.4}, "Y": {"effective_coordination_number": 4.61, "oxygen_bond_angstrom": 2.246, "share_of_its_oxygens_on_Si": 0.65, "share_of_its_oxygens_on_Hf": 0.3}}, "Si_O_Si_bridges": 40, "oxygens_on_one_Si": 16, "O_O_bonds": 0}, "structure_from_the_learned_potentials": {"cell_angstrom": [10.5, 10.5, 29.0], "elements": "Si O O O O Si O Si O O O O O O O O Si O O O O Si Si O Si Si Si Si O O O O O O O O O Si O O O Si Si O O O Si O Si Si Si Si O O Si O O O O O O O Si Si O O Si Si O Si O O Hf O O O Hf O O Hf O Hf Hf Hf O O O Hf Hf Hf O O O O O O O O O O O Hf O Hf Hf O O O Hf Hf O Hf O Hf O O O O O Hf Hf O O O O O Hf O O O O Hf Hf O Hf O O O O O O O Hf Hf O O Y O Y O O Gd Gd O Y O O O O Y O Gd O Gd", "tags": "11111001100110100000000001110111011111111100100110011011011010110000000121211111112121121212121212212222112111111121222221222111221221112222122211111111111111111111", "positions_angstrom": [[8.883, 2.74, 15.695], [8.278, 3.298, 10.198], [6.081, 5.326, 15.248], [2.44, 7.513, 11.44], [4.177, 0.106, 10.298], [8.188, 0.898, 6.663], [1.486, 5.811, 5.014], [4.616, 4.184, 11.695], [8.973, 0.454, 17.934], [5.612, 6.841, 7.011], [10.018, 4.666, 8.274], [9.296, 0.915, 11.444], [0.874, 3.521, 13.975], [2.063, 1.444, 7.634], [8.789, 9.109, 10.181], [3.98, 1.221, 5.686], [5.26, 0.381, 6.256], [0.76, 6.857, 7.33], [5.217, 0.581, 7.857], [10.128, 4.132, 5.767], [8.543, 2.496, 6.99], [6.962, 6.324, 7.809], [1.515, 7.2, 5.924], [6.756, 0.891, 5.851], [4.861, 9.972, 8.965], [2.476, 5.995, 10.92], [9.57, 2.26, 10.554], [1.015, 4.038, 15.541], [9.312, 0.175, 5.689], [6.25, 4.463, 11.535], [9.174, 8.118, 12.535], [8.324, 5.903, 11.141], [3.102, 7.544, 6.137], [1.397, 10.35, 9.876], [4.387, 4.582, 13.24], [3.419, 6.306, 16.622], [6.322, 9.429, 9.582], [7.682, 5.298, 15.085], [9.238, 1.182, 15.218], [10.349, 1.783, 9.158], [6.74, 5.409, 9.155], [8.932, 6.538, 12.504], [1.259, 4.335, 5.728], [4.125, 8.691, 8.272], [1.594, 5.799, 9.57], [7.865, 5.227, 6.944], [2.407, 1.551, 6.004], [10.22, 9.493, 15.936], [8.956, 10.467, 16.323], [0.943, 5.465, 8.151], [9.067, 4.085, 7.023], [7.82, 9.145, 8.928], [7.811, 6.271, 13.736], [0.387, 9.993, 7.553], [4.628, 1.167, 11.558], [8.409, 3.905, 14.646], [1.448, 0.438, 5.308], [6.204, 1.004, 11.768], [10.159, 5.594, 12.923], [7.754, 7.709, 8.242], [10.48, 3.26, 11.488], [8.077, 10.421, 8.008], [0.567, 4.288, 12.57], [7.451, 4.698, 10.448], [0.643, 8.482, 5.371], [5.111, 9.277, 5.932], [0.287, 9.986, 5.93], [4.492, 8.036, 6.815], [2.027, 2.975, 5.27], [0.948, 0.635, 8.555], [1.867, 4.512, 7.231], [10.315, 3.19, 16.308], [8.406, 9.656, 22.447], [3.408, 7.993, 18.473], [4.525, 9.65, 23.933], [5.937, 2.743, 20.102], [10.088, 0.833, 19.732], [5.932, 7.98, 17.86], [0.601, 2.597, 19.996], [2.208, 6.138, 18.637], [7.57, 9.676, 16.343], [7.494, 6.082, 18.518], [0.571, 0.895, 23.544], [4.825, 7.913, 19.902], [7.291, 0.908, 22.164], [8.702, 7.823, 18.266], [6.398, 0.901, 18.458], [5.823, 0.902, 23.558], [4.234, 8.068, 16.471], [3.163, 6.141, 22.453], [3.436, 9.693, 20.331], [1.716, 9.643, 23.972], [5.994, 6.213, 19.918], [4.525, 6.144, 23.935], [1.419, 9.689, 13.334], [1.718, 6.14, 23.972], [4.37, 7.907, 14.51], [6.97, 6.156, 23.986], [1.72, 2.641, 23.971], [3.549, 4.432, 18.34], [4.575, 4.4, 21.97], [0.573, 7.893, 23.549], [4.571, 0.898, 21.972], [0.572, 4.393, 23.548], [2.251, 9.767, 18.567], [3.586, 0.832, 18.353], [4.528, 2.652, 23.927], [0.797, 5.62, 15.689], [7.342, 2.738, 18.624], [10.068, 7.891, 19.86], [7.628, 2.57, 16.648], [4.858, 0.918, 19.887], [5.707, 8.339, 12.222], [10.159, 4.424, 19.872], [9.818, 0.907, 21.96], [0.988, 0.78, 18.057], [9.823, 7.901, 21.965], [4.576, 7.892, 21.975], [9.776, 9.656, 23.918], [5.822, 4.403, 23.56], [8.408, 6.156, 22.453], [3.442, 6.136, 20.302], [7.293, 7.904, 22.167], [6.971, 2.654, 23.98], [6.968, 9.654, 23.977], [0.73, 9.606, 19.986], [4.817, 4.409, 19.884], [8.655, 9.653, 20.199], [2.045, 0.893, 22.156], [9.777, 6.151, 23.926], [0.974, 4.59, 18.33], [8.406, 2.657, 22.449], [3.161, 9.644, 22.454], [8.66, 6.223, 20.276], [7.332, 9.579, 18.469], [0.739, 6.224, 20.168], [9.82, 4.404, 21.964], [2.049, 7.891, 22.163], [7.293, 4.41, 22.169], [2.045, 4.392, 22.158], [3.466, 2.666, 20.32], [9.779, 2.652, 23.92], [5.824, 7.9, 23.562], [3.161, 2.644, 22.45], [2.766, 9.485, 16.412], [4.225, 2.711, 11.172], [5.554, 6.458, 13.282], [2.405, 3.333, 16.089], [10.132, 7.293, 16.383], [1.91, 4.924, 11.996], [6.112, 4.423, 18.093], [4.374, 4.446, 16.283], [2.143, 2.645, 18.444], [8.281, 6.037, 16.389], [7.312, 9.726, 11.775], [5.961, 9.542, 20.027], [4.004, 5.404, 10.756], [3.785, 0.625, 12.817], [8.624, 2.402, 20.178], [1.398, 0.184, 15.117], [8.65, 4.42, 18.54], [0.175, 9.587, 11.422], [0.892, 7.735, 18.107], [3.558, 9.006, 12.624]]}, "structure_after_r2SCAN": {"cell_angstrom": [10.5, 10.5, 29.0], "elements": "Si O O O O Si O Si O O O O O O O O Si O O O O Si Si O Si Si Si Si O O O O O O O O O Si O O O Si Si O O O Si O Si Si Si Si O O Si O O O O O O O Si Si O O Si Si O Si O O Hf O O O Hf O O Hf O Hf Hf Hf O O O Hf Hf Hf O O O O O O O O O O O Hf O Hf Hf O O O Hf Hf O Hf O Hf O O O O O Hf Hf O O O O O Hf O O O O Hf Hf O Hf O O O O O O O Hf Hf O O Y O Y O O Gd Gd O Y O O O O Y O Gd O Gd", "tags": "11111001100110100000000001110111011111111100100110011011011010110000000121211111112121121212121212212222112111111121222221222111221221112222122211111111111111111111", "positions_angstrom": [[8.352, 2.228, 15.112], [8.15, 3.225, 10.052], [5.837, 5.166, 14.947], [2.256, 7.587, 11.344], [4.148, 0.057, 10.298], [8.188, 0.898, 6.663], [1.486, 5.811, 5.014], [4.53, 4.059, 11.642], [8.615, 0.054, 17.401], [5.612, 6.841, 7.011], [10.018, 4.666, 8.274], [9.28, 0.969, 11.381], [0.61, 3.261, 13.631], [2.063, 1.444, 7.634], [8.751, 9.119, 10.195], [3.98, 1.221, 5.686], [5.26, 0.381, 6.256], [0.76, 6.857, 7.33], [5.217, 0.581, 7.857], [10.128, 4.132, 5.767], [8.543, 2.496, 6.99], [6.962, 6.324, 7.809], [1.515, 7.2, 5.924], [6.756, 0.891, 5.851], [4.861, 9.972, 8.965], [2.398, 6.045, 10.948], [9.501, 2.26, 10.416], [0.63, 3.452, 15.259], [9.312, 0.175, 5.689], [6.158, 4.394, 11.471], [9.086, 8.024, 12.509], [8.266, 5.819, 11.008], [3.102, 7.544, 6.137], [1.43, 10.387, 9.878], [4.255, 4.182, 13.214], [3.167, 5.706, 16.061], [6.304, 9.428, 9.57], [7.407, 4.927, 14.708], [8.555, 0.645, 14.618], [10.292, 1.743, 9.055], [6.631, 5.383, 9.11], [8.815, 6.461, 12.39], [1.259, 4.335, 5.728], [4.125, 8.691, 8.272], [1.66, 5.74, 9.547], [7.865, 5.227, 6.944], [2.407, 1.551, 6.004], [9.94, 9.122, 15.493], [8.583, 9.971, 15.808], [0.943, 5.465, 8.151], [9.067, 4.085, 7.023], [7.798, 9.15, 8.931], [7.646, 6.091, 13.531], [0.387, 9.993, 7.553], [4.641, 1.194, 11.458], [7.972, 3.499, 14.125], [1.448, 0.438, 5.308], [6.227, 1.088, 11.592], [10.032, 5.53, 12.882], [7.754, 7.709, 8.242], [10.411, 3.408, 11.147], [8.077, 10.421, 8.008], [0.438, 4.255, 12.39], [7.355, 4.618, 10.36], [0.643, 8.482, 5.371], [5.111, 9.277, 5.932], [0.287, 9.986, 5.93], [4.492, 8.036, 6.815], [2.027, 2.975, 5.27], [0.948, 0.635, 8.555], [1.867, 4.512, 7.231], [9.837, 2.528, 15.738], [8.139, 8.988, 21.922], [3.126, 7.3, 18.015], [4.258, 8.981, 23.408], [5.671, 2.09, 19.552], [9.789, 0.204, 19.236], [5.649, 7.396, 17.418], [0.323, 1.912, 19.534], [1.934, 5.445, 18.049], [7.313, 9.002, 15.899], [7.27, 5.393, 18.064], [0.304, 0.226, 23.019], [4.57, 7.249, 19.412], [7.024, 0.239, 21.639], [8.447, 7.215, 17.807], [6.104, 0.234, 17.95], [5.556, 0.234, 23.033], [3.972, 7.467, 16.079], [2.896, 5.472, 21.928], [3.169, 9.002, 19.849], [1.45, 8.974, 23.446], [5.74, 5.588, 19.444], [4.259, 5.475, 23.41], [1.425, 9.749, 13.21], [1.451, 5.471, 23.447], [4.126, 7.622, 14.133], [6.704, 5.487, 23.46], [1.454, 1.972, 23.446], [3.321, 3.806, 17.756], [4.309, 3.731, 21.445], [0.307, 7.224, 23.024], [4.305, 0.229, 21.447], [0.306, 3.724, 23.022], [1.967, 9.053, 18.155], [3.328, 0.119, 17.891], [4.262, 1.983, 23.402], [0.542, 5.026, 15.599], [7.074, 2.063, 18.105], [9.817, 7.244, 19.358], [7.099, 2.131, 16.084], [4.616, 0.261, 19.386], [5.74, 8.378, 12.162], [9.91, 3.753, 19.379], [9.552, 0.238, 21.435], [0.726, 0.093, 17.554], [9.556, 7.232, 21.44], [4.309, 7.223, 21.45], [9.509, 8.987, 23.393], [5.555, 3.734, 23.035], [8.142, 5.487, 21.928], [3.16, 5.443, 19.76], [7.027, 7.235, 21.642], [6.704, 1.985, 23.455], [6.701, 8.985, 23.452], [0.431, 8.975, 19.528], [4.564, 3.786, 19.336], [8.379, 9.039, 19.674], [1.778, 0.224, 21.631], [9.51, 5.482, 23.401], [0.727, 3.856, 17.876], [8.14, 1.988, 21.924], [2.895, 8.975, 21.929], [8.423, 5.556, 19.778], [7.052, 8.941, 18.004], [0.476, 5.575, 19.588], [9.553, 3.736, 21.439], [1.782, 7.222, 21.638], [7.026, 3.74, 21.644], [1.778, 3.723, 21.633], [3.239, 2.018, 19.83], [9.512, 1.984, 23.395], [5.557, 7.231, 23.037], [2.894, 1.975, 21.924], [2.488, 8.857, 16.059], [4.149, 2.681, 10.921], [5.438, 6.417, 12.933], [1.959, 2.542, 15.669], [9.859, 6.855, 15.899], [1.816, 4.973, 12.01], [5.91, 3.82, 17.674], [4.126, 3.852, 15.531], [1.938, 1.971, 18.023], [8.143, 5.418, 16.042], [7.328, 9.807, 11.817], [5.693, 8.892, 19.554], [3.988, 5.523, 10.994], [3.898, 0.714, 12.79], [8.337, 1.722, 19.698], [1.242, -0.063, 15.163], [8.409, 3.718, 18.075], [0.18, 9.553, 11.388], [0.642, 7.174, 17.62], [3.499, 9.091, 12.488]]}, "run_times": ["melt and quench of 2 cells with the learned potential PET-MAD, 64 runs (164 atoms): 1,919 to 4,267 s each on 4 vCPUs (AMD EPYC, Intel Xeon).", "r²SCAN relaxation in VASP, 128 runs (164 atoms): 941 to 3,904 s each on 16 vCPUs (AMD EPYC, Intel Xeon).", "HSE06 single point in VASP, 4 runs (164 atoms): 1,253 to 2,311 s each on 16 vCPUs (AMD EPYC, Intel Xeon)."]}